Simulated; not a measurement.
{"material": "amorphous Si₆₄Ca₂₆B₁₀ oxynitride with 39% N", "family": "silicate glasses and oxynitrides", "design": {"base": "Si", "second": "B", "second_percent": 10, "third": "Ca", "third_percent": 26, "fourth": null, "fourth_percent": 0, "nitrogen": 39}, "nominal_atomic_percent": {"B": 4.14, "Ca": 10.77, "N": 22.85, "O": 35.73, "Si": 26.51}, "method": "One cell of this glass, which learned potentials quenched from the melt and DFT then relaxed. One cell's values scatter about the glass's. Springs kept the hot anions from pairing. So fast a quench leaves more disorder than a real glass has, and the composition may really crystallise or unmix. VASP then calculated the cells in r²SCAN+rVV10 at one k-point, without spin. A cell counts as relaxed if no force is over 0.15 eV/Å. A learned potential proposes how the ions follow a strain or a field, and directions in which it slides are pinned. That can leave one cell's modulus a fifth too high. The moduli are Voigt's averages, an upper bound. Neighbours are counted within 1.32 times the cation's usual distance to its three nearest anions, and their means are over the cations. The mean bond length averages each kind of bond's median. The formation energy is from the elements' crystals and molecules, whose runs had their own cutoff and k-meshes, with no correction. The electrons' responses are plain r²SCAN's. The spectrum is of independent electrons on a finer mesh, with the empty bands raised by HSE06's shift. Tauc's line is fitted where α is 30,000 to 200,000 per cm, and no gap is given where it ends well below the cells' lowest transitions. The index is at 633 nm, from ε∞ in a finite field, with that spectrum's dispersion.", "check_against_measurements": {"summary": "Against measurements on dense films and bulk glasses of oxides and oxynitrides, this method's mean error, and its root-mean-square error in a change, were: density 1% low and 5% (45 cases); Young's modulus 18% low and 21% (29 cases); index 1% high and 3% (34 cases); dielectric constant κ 3% low and 37% (76 cases); Tauc gap 13% low and 23% (31 cases, and 1 with no value). Over amorphous materials of all sorts, they were 1% high and 2% for 50 bond lengths, and 1% high and 13% for 53 coordination numbers. No formation energy or thermal conductivity was compared.", "properties": {"density": {"bar": "met", "least_change_taken_as_resolved": "12%"}, "Young's modulus": {"bar": "missed, with an error in a change of 21% (23% among films), against a bar of 11% and 64% for predicting no change", "least_change_taken_as_resolved": "26%"}, "refractive index": {"bar": "missed, with an error in a change of 4.1% among films, against a bar of 3.5% and 19% for predicting no change", "least_change_taken_as_resolved": "7%"}, "dielectric constant κ": {"bar": "missed, with an error in a change of 37% (45% among films), against a bar of 15% and 90% for predicting no change", "least_change_taken_as_resolved": "45%"}, "Tauc gap": {"bar": "missed, with an error in a change of 23%, against a bar of 9% and 39% for predicting no change", "least_change_taken_as_resolved": "26%"}, "mean bond length": {"bar": "missed, with an error in a change of 2.7% among films, against a bar of 2% and 22% for predicting no change", "least_change_taken_as_resolved": "4%"}, "mean coordination number": {"bar": "missed, with an error in a change of 13% (15% among films), against a bar of 10% and 69% for predicting no change", "least_change_taken_as_resolved": "17%"}}}, "atoms_in_the_cell": {"B": 4, "Ca": 11, "N": 22, "O": 34, "Si": 25}, "density_g_per_cm3": 2.895, "youngs_modulus_gpa": 115.126, "mean_coordination": 4.575, "mean_bond_length_angstrom": 1.955, "formation_energy_ev_per_atom": -2.285, "static_dielectric_constant": 8.838, "refractive_index": 1.797, "tauc_gap_ev": 4.927, "bulk_modulus_gpa": 88.42, "shear_modulus_gpa": 44.866, "electronic_dielectric_constant": 3.157, "hse06_gap_between_levels_at_gamma_ev": 4.364, "failures": [], "structure_from_the_learned_potential": {"cubic_cell_side_angstrom": 10.556, "positions_angstrom": {"B": [[2.833, 2.768, 0.172], [1.098, 1.048, 1.395], [0.198, 7.702, 4.168], [1.635, 9.825, 9.819]], "Ca": [[7.047, 3.356, 3.867], [2.595, 8.923, 1.669], [0.186, 3.473, 0.152], [1.738, 0.003, 4.281], [7.39, 0.001, 10.305], [4.988, 4.072, 8.812], [10.168, 2.428, 4.626], [3.053, 3.233, 3.112], [8.528, 2.479, 7.897], [5.76, 10.414, 4.037], [2.517, 7.196, 8.618]], "N": [[0.843, 9.718, 8.557], [10.512, 0.364, 5.971], [8.812, 9.74, 1.844], [9.0, 9.017, 7.186], [3.791, 7.107, 2.601], [9.652, 5.496, 10.448], [4.414, 0.015, 1.224], [4.875, 2.372, 7.113], [0.294, 1.003, 2.623], [1.942, 2.108, 1.07], [6.189, 6.621, 0.956], [2.891, 9.148, 9.924], [2.326, 3.75, 6.722], [7.036, 0.415, 7.96], [8.95, 1.865, 0.711], [6.327, 5.694, 3.283], [8.718, 6.847, 2.129], [3.769, 9.024, 4.506], [2.564, 3.52, 9.548], [0.919, 10.363, 0.489], [9.618, 8.65, 4.26], [6.739, 8.206, 3.46]], "O": [[5.758, 8.922, 10.134], [7.68, 10.045, 5.488], [3.013, 1.687, 4.93], [1.929, 1.454, 7.779], [5.137, 1.965, 3.042], [5.344, 6.885, 5.482], [7.271, 3.365, 9.518], [6.421, 1.768, 0.802], [5.082, 6.722, 9.019], [0.289, 7.892, 0.988], [4.623, 0.483, 9.047], [6.345, 5.507, 7.32], [8.895, 5.312, 7.757], [10.377, 7.242, 8.644], [4.117, 4.069, 5.086], [2.654, 6.338, 5.115], [8.26, 1.431, 3.465], [7.895, 3.66, 6.048], [9.233, 9.241, 9.905], [2.313, 9.879, 6.437], [0.567, 5.468, 2.046], [7.733, 7.096, 9.398], [6.444, 8.214, 7.306], [9.243, 4.237, 3.592], [1.46, 8.164, 3.744], [3.893, 5.729, 7.292], [7.487, 4.155, 1.494], [4.986, 10.403, 6.381], [0.074, 3.116, 8.415], [3.969, 8.114, 7.208], [7.934, 6.314, 5.436], [1.205, 3.974, 4.07], [0.026, 6.401, 4.431], [4.167, 2.88, 0.726]], "Si": [[8.421, 8.395, 2.946], [3.613, 2.691, 6.041], [4.378, 9.934, 10.207], [3.802, 9.313, 6.148], [6.226, 7.34, 9.971], [9.334, 9.707, 5.627], [10.092, 6.406, 1.191], [1.157, 0.177, 7.199], [5.404, 0.888, 7.646], [7.758, 5.168, 6.604], [9.979, 8.816, 8.495], [7.343, 9.536, 7.094], [7.609, 2.871, 0.448], [5.279, 6.902, 7.218], [5.427, 6.987, 2.446], [7.387, 5.733, 1.88], [0.089, 4.998, 3.577], [4.946, 1.597, 1.478], [1.673, 3.056, 8.17], [6.664, 6.808, 4.572], [9.181, 0.99, 2.207], [3.089, 7.536, 4.087], [3.162, 5.069, 6.001], [10.09, 9.353, 0.753], [9.101, 6.211, 9.076]]}}, "structure_relaxed_by_dft": {"cubic_cell_side_angstrom": 10.535, "positions_angstrom": {"B": [[2.834, 2.759, 0.174], [1.092, 1.047, 1.408], [0.192, 7.696, 4.148], [1.639, 9.822, 9.808]], "Ca": [[6.984, 3.35, 3.87], [2.605, 8.923, 1.672], [0.206, 3.453, 0.142], [1.721, 0.022, 4.272], [7.375, 0.001, 10.285], [4.98, 4.072, 8.818], [10.09, 2.443, 4.632], [3.044, 3.226, 3.111], [8.509, 2.482, 7.877], [5.739, 10.411, 4.02], [2.555, 7.174, 8.641]], "N": [[0.839, 9.699, 8.543], [10.481, 0.381, 5.965], [8.784, 9.733, 1.83], [8.986, 8.987, 7.155], [3.772, 7.081, 2.584], [9.624, 5.453, 10.434], [4.439, 0.006, 1.251], [4.894, 2.38, 7.106], [0.28, 1.037, 2.634], [1.956, 2.094, 1.078], [6.177, 6.588, 0.946], [2.899, 9.147, 9.909], [2.332, 3.725, 6.702], [7.037, 0.416, 7.945], [8.94, 1.868, 0.696], [6.312, 5.678, 3.28], [8.699, 6.837, 2.121], [3.76, 9.011, 4.481], [2.549, 3.517, 9.533], [0.917, 10.335, 0.507], [9.597, 8.645, 4.238], [6.713, 8.188, 3.44]], "O": [[5.759, 8.895, 10.128], [7.65, 10.02, 5.467], [3.045, 1.668, 4.913], [1.948, 1.439, 7.779], [5.131, 1.989, 3.046], [5.328, 6.864, 5.473], [7.241, 3.361, 9.492], [6.423, 1.754, 0.808], [5.058, 6.711, 9.001], [0.284, 7.867, 0.971], [4.649, 0.506, 9.063], [6.33, 5.486, 7.311], [8.889, 5.284, 7.735], [10.363, 7.212, 8.634], [4.119, 4.059, 5.069], [2.639, 6.322, 5.097], [8.221, 1.436, 3.453], [7.892, 3.652, 6.016], [9.206, 9.225, 9.872], [2.286, 9.856, 6.399], [0.581, 5.46, 2.042], [7.723, 7.071, 9.364], [6.421, 8.196, 7.303], [9.206, 4.249, 3.556], [1.457, 8.156, 3.721], [3.879, 5.712, 7.276], [7.447, 4.129, 1.5], [4.966, 10.386, 6.382], [0.075, 3.092, 8.397], [3.944, 8.098, 7.186], [7.918, 6.321, 5.432], [1.189, 3.954, 4.083], [0.022, 6.394, 4.417], [4.173, 2.872, 0.719]], "Si": [[8.392, 8.385, 2.931], [3.633, 2.677, 6.029], [4.387, 9.914, 10.204], [3.781, 9.299, 6.125], [6.22, 7.313, 9.951], [9.311, 9.697, 5.607], [10.066, 6.385, 1.187], [1.15, 0.176, 7.19], [5.407, 0.888, 7.64], [7.744, 5.16, 6.586], [9.961, 8.789, 8.47], [7.328, 9.509, 7.08], [7.593, 2.865, 0.445], [5.257, 6.885, 7.202], [5.411, 6.967, 2.43], [7.377, 5.711, 1.883], [0.089, 4.991, 3.568], [4.949, 1.596, 1.482], [1.678, 3.042, 8.146], [6.646, 6.801, 4.557], [9.157, 1.003, 2.201], [3.075, 7.52, 4.07], [3.151, 5.054, 5.983], [10.063, 9.333, 0.745], [9.089, 6.182, 9.06]]}}, "run_times": ["melt and quench on the learned potential PET-MAD-S 1.6 (with VASP's single points, to correct its pressure), 6 runs (96 to 104 atoms): 6,966 to 10,180 s each on 4 vCPUs (AMD EPYC).", "r²SCAN+rVV10 relaxation in VASP, 6 runs (96 to 104 atoms): 192 to 731 s each on 16 vCPUs (AMD EPYC, Intel Xeon).", "r²SCAN response to a field in VASP, 4 runs (96 to 97 atoms): 684 to 1,124 s each on 16 vCPUs (AMD EPYC, Intel Xeon).", "r²SCAN+rVV10 force constants in VASP, 4 runs (96 to 97 atoms): 311 to 598 s each on 16 vCPUs (AMD EPYC).", "r²SCAN+rVV10 elastic constants in VASP, 6 runs (96 to 104 atoms): 444 to 1,217 s each on 16 vCPUs (AMD EPYC, Intel Xeon).", "HSE06 levels in VASP, 4 runs (96 to 97 atoms): 87 to 188 s each on 16 vCPUs (AMD EPYC).", "r²SCAN optical spectrum in VASP, 4 runs (96 to 97 atoms): 452 to 714 s each on 16 vCPUs (AMD EPYC, Intel Xeon)."]}